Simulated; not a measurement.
{"formula": "LiHo3Ge2O8F2", "space_group": "C2/c", "property": "point defect", "of": {"defect": "O on F's site"}, "method": {"name": "r²SCAN supercell at one k-point, searched from several starting structures in PBEsol, corrected for its size, and set against HSE06's band edges", "program": "VASP 6.6.1, with our DFT code for the band edges and the permittivity, and pydefect 0.10.1 for the correction"}, "notes": ["Aligned by the mean electrostatic potential, HSE06's valence-band top lies 0.78 eV below r²SCAN's, and its conduction-band bottom 0.32 eV above r²SCAN's, whose gap is 5.08 eV with the supercell's settings. The 4f electrons of Ho are held in the core, so any band edge, level or trapping that they would bring is left out. Unless it is said below, a deep level stays put while those edges move, so its depth changes by that edge's shift.", "The remaining notes are on the crystal's structure and ground state.", "Ho is calculated as trivalent, with its 4f electrons held in the core, so their moment and levels are left out. Its PAW file is pslibrary's, regenerated with an added f projector that was set by agreement with VASP.", "The gap in r²SCAN is usually too narrow, but the 4f levels that are left out, above all Pr's and Tb's, can really lie inside a wide gap, and make the real one narrower still."], "caution": "Some of these results are doubtful; see the notes after them.", "structure": {"cell": {"a": 17.533, "b": 5.04, "c": 11.574, "beta": 130.71}, "sites": [["Li", "4c", 0.25, 0.25, 0], ["Ho", "4e", 0, 0.7104, 0.25], ["Ho", "8f", 0.1212, 0.2939, 0.1496], ["Ge", "8f", 0.1455, 0.2645, 0.4901], ["O", "8f", 0.0329, 0.4229, 0.4283], ["O", "8f", 0.1321, 0.0796, 0.9756], ["O", "8f", 0.1556, 0.4313, 0.3665], ["O", "8f", 0.2285, 0.4055, 0.6712], ["F", "8f", 0.0701, 0.0929, 0.6676]], "relaxed_in": "r²SCAN", "starting_structure": "a measured one from the Crystallography Open Database"}, "values": {"host_band_gap_eV": 6.18, "stable_charges": [1, 0, -1], "transition_levels": [{"charges": "+1/0", "above_valence_band_eV": 1.36, "below_conduction_band_eV": 4.82}, {"charges": "0/-1", "above_valence_band_eV": 2.1, "below_conduction_band_eV": 4.08}], "formation_energy_with_fermi_level_at_valence_band_top_eV": {"+1": 0.08, "0": 1.44, "-1": 3.54}, "formation_energy_with_fermi_level_in_mid_gap_eV": 0.45, "growth_for_these_energies": {"favours_the_defect": "most", "chemical_potentials_from_elements_at_0_K_eV": {"O": -1.1, "F": -3.49}, "in_equilibrium_with": ["the phases into which the crystal would decompose, in its place", "O₂ gas at 1000 K and 1 bar", "solid LiF from the Materials Project", "solid Ho₂Ge₂O₇ from the Materials Project", "solid LiHoGeO₄ (structure by analogy)"]}, "opposite_growth": {"chemical_potentials_from_elements_at_0_K_eV": {"O": -2.91, "F": -4.2}, "in_equilibrium_with": ["the phases into which the crystal would decompose, in its place", "elemental Ge", "solid HoOF from the Materials Project", "solid Ho₂Ge₂O₇ from the Materials Project", "solid Ho₃O₂F₅ (structure by analogy)"], "adds_to_formation_energy_eV": 1.09}, "unpaired_electrons": {"+1": 0, "0": 1, "-1": 0}, "capture_of_a_carrier": {"charge_before": 0, "captures": "electron", "zero_phonon_line_eV": 4.08, "relaxation_energy_eV": 1.57, "mean_phonon_energy_meV": 45, "huang_rhys_factor": null, "classical_barrier_to_nonradiative_capture_eV": null, "emission_peak_if_radiative_eV": 2.51, "emission_width_at_300_K_eV": 0.75}}, "ground_state": {"method": "r²SCAN", "program": "our DFT code", "energy_above_hull_meV_per_atom": 7, "magnetic_order_without_4f_moments": "none"}, "notes_on_the_results": {"notes": ["Charges from +1 to −1 were calculated, in a supercell of 96 atoms whose images lie 11.6 Å apart. There, at one mean-value k-point, away from Γ, VASP relaxed about 14 defect structures with PBEsol, and then, with r²SCAN, the best at each charge that the defect held. A relaxation stops, often at its first step in the second functional, once it is predicted to gain under 4 meV more in the first or 8 meV in the second, and that gain is counted. One that runs out of steps may have up to 50 meV left. The size correction (after Kumagai and Oba) uses a static permittivity of 11.4 to 16.5 by axis.", "At a charge of −1, it has 2 Ho at 2.13 Å, where F had 2 Ho at 2.22 Å, and lies 0.3 Å off the site. At a charge of 0, with one unpaired electron and 77% of the atoms' spin on one O, it has 3 Ho at 2.28 to 2.72 Å and 2 O at 2.47 to 2.75 Å, where F had 2 Ho at 2.22 Å and 1 O at 2.80 Å, and lies 0.3 Å off the site. At a charge of +1, it has 1 O at 1.50 Å and 1 Ho at 2.29 Å, where F had 2 Ho at 2.22 Å (of which 1 Ho is now 2.45 Å away), and lies 0.9 Å off the site, and one Li atom has moved 1.3 Å off its site.", "These energies put the crystal 7 meV per atom above its competing phases of other formulas, which is within the functional's error, so it is taken as level with them, which narrows the chemical potentials' range or fixes them.", "At a charge of 0 the defect can capture an electron from the conduction-band bottom, which frees 4.08 eV. The atoms then move, by 4.7 amu^½ Å in mass-weighted distance, and give 1.57 eV to phonons, so the emission peaks at 2.51 eV. Of that relaxation, 0.43 eV is the correction for the cell's size, mostly for the ions' polarisation beyond it. The motion and its forces are only those within the cell. By the forces that set off that motion, the phonons' mean energy is 45 meV. That makes the band 0.63 eV wide at half its height in the cold, and 0.75 eV at 300 K. The classical barrier to capture and the Huang–Rhys factor are too sensitive to the small forces that were left on the initial structure to be given. Any error in HSE06's gap passes into these energies. Stiff modes rule the phonons' mean energy, so a Huang–Rhys factor made from it would be a lower bound. The electron is taken from its band's edge, though by this method it first traps itself in this crystal, by 0.81 eV, which would lower the zero-phonon line by as much. In our tests in GaN, this method's emission peaks were 0.15 to 0.9 eV too low.", "F₂ and O₂ are taken as no richer than at 1000 K and 1 bar, and all else is at 0 K. With the Fermi level less than 2.64 eV below the conduction-band bottom its energy is below zero, so it would form until it had pushed the Fermi level back.", "Only the nearest neighbours are listed, so longer bonds may be left out. HSE06 often makes so wide a gap too narrow, by a few tenths of an eV or, in the widest, by over 2 eV, so levels may lie further from one edge or both than is given, and one just inside the true gap may be missed. The edges' error also passes into the formation energies of charged states, and of those with a shallow or localised carrier.", "At positive charges the search also started with this O bonded to a neighbouring atom. Where that left a charge with several likely forms, r²SCAN relaxed each, and chose among them. A lower form that none of the starts leads to isn't ruled out."], "on_the_method": {"known_error": "This sort of defect wasn't checked systematically, but donors' levels deeper than 0.1 eV were 0.4 eV from measured ones on average, and anion vacancies' 0.6 eV; formation energies were 0.5 eV off for Schottky and Frenkel pairs, nearly all in halides, and a like calculation of neutral oxygen vacancies was 0.8 eV off."}}, "run_times": {"this_property": ["Our DFT code, r²SCAN single point (32 atoms, 24 k-points): 35 s on 4 vCPUs (Intel Xeon).", "Our DFT code, HSE06 single point (32 atoms, 24 k-points): 2.0 min on 16 vCPUs (AMD EPYC).", "Our DFT code, r²SCAN single point with band energies (32 atoms, 72 k-points, bands at 4 k-points): 17 s on 16 vCPUs (Intel Xeon).", "Our DFT code, r²SCAN DFPT Γ-point phonons, permittivity and Born charges with their ground state (32 atoms, 24 k-points, 24-point k-mesh for the field's response in a reduced basis): 26 min on 16 vCPUs (Intel Xeon).", "pydefect, finite-size charge corrections, 15 runs: 2 to 4 s each on 4 vCPUs, summing to 42 s.", "Its runs, timed or not, include those on the perfect crystal, and any on an element, but not those behind its hull of competing phases."]}}